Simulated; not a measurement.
{"formula": "Y2RuAuAl4", "space_group": "Amm2", "property": "orbital make-up of the electronic states", "method": {"name": "r²SCAN, with Löwdin's projections of the states", "program": "our DFT code", "known_error": "In our tests on 61 crystals, our DFT code and VASP agreed within 0.05 eV on a centre and 1 point on a share nine times in ten, but another choice of orbitals often changes a share by 10 to 60% of itself, and typically moves a centre by 0.1 eV, or by 0.3 for an early metal's d and 0.7 for a metal's p."}, "notes": ["Our DFT code projects the states on free atoms' orbitals, made orthogonal by Löwdin's method, and our own script averages over energy, so counts and shares are approximate.", "A shell's centre is the mean energy of the middle 80% of its filled states, over all its element's atoms, and its marks are the means around their 10% and 90% points. Its count includes its share of the bonds, so a formally empty shell has one too.", "Energies are from the Fermi level, and states are counted down to −12 eV, or −17 for Y 4d and Al 3p. A shell may have gaps between its marks, so its centre is a mean and needn't be a level. Weight in a distant band can pull a mark far out, and the centre too.", "Densities of states are of both spins, and are converged to about 5%, except beside narrow peaks and in dips. Those at the Fermi level are averaged over about 0.1 eV, so beside a steep edge they take in its tail.", "The rest of the states lies in shells that aren't named, such as most elements' outer s, or in no orbital, as between the atoms. Most metals' empty p shells aren't projected on, so their neighbours' counts and shares take in part of that weight.", "The d shell of Y is wide enough to take in part of the neighbours' states, so its weight in the filled states and at the Fermi level can be too high.", "These states are calculated without spin–orbit coupling, which would split Au 5d."], "values": {"filled_shells": {"Y 4d": {"electrons_per_atom": 2.1, "centre_eV": -2.27, "lower_mark_eV": -6.1, "upper_mark_eV": -0.3}, "Ru 4d": {"electrons_per_atom": 7.6, "centre_eV": -2.07, "lower_mark_eV": -3.8, "upper_mark_eV": -0.7}, "Au 5d": {"electrons_per_atom": 9.5, "centre_eV": -5.96, "lower_mark_eV": -6.8, "upper_mark_eV": -4.4}, "Al 3p": {"electrons_per_atom": 2.2, "centre_eV": -2.89, "lower_mark_eV": -6.7, "upper_mark_eV": -0.5}}, "states_at_the_fermi_level_per_eV_per_atom": 0.54, "mean_states_per_eV_per_atom_in_ranges_from_the_fermi_level": {"−1.5 to 0 eV": 0.65, "−0.3 to 0 eV": 0.58, "0 to 0.3 eV": 0.45, "0 to 1.5 eV": 0.36}, "shares_at_the_fermi_level_percent": {"Y 4d": 36, "Al 3p": 35, "Ru 4d": 16, "Au 5d": 2, "the rest": 12}, "states_at_the_fermi_level_per_eV_per_atom_of_its_element": {"Y 4d": 0.77, "Ru 4d": 0.68, "Au 5d": 0.083, "Al 3p": 0.38}}, "structure": {"cell": {"a": 7.098, "b": 4.21, "c": 10.355}, "sites": [["Y", "2a", 0, 0, 0], ["Y", "2b", 0.5, 0, 0.1343], ["Ru", "2a", 0, 0, 0.2775], ["Au", "2b", 0.5, 0, 0.8505], ["Al", "4c", 0.1885, 0, 0.7156], ["Al", "4c", 0.299, 0, 0.4151]], "relaxed_in": "r²SCAN", "starting_structure": "a calculated one from the Open Quantum Materials Database"}, "ground_state": {"method": "r²SCAN", "program": "our DFT code", "energy_above_hull_meV_per_atom": 83, "magnetic_order": "none"}, "notes_on_the_results": {"notes": ["Within 1.5 eV of the Fermi level the density of states, per eV and atom and averaged over about 0.1 eV, is highest (0.79) at −1.35 eV. It stays above half of that from −2.78 to +0.23 eV, which reaches beyond those 1.5 eV. Within 1.5 eV of the Fermi level it is lowest (0.25) at +0.75 eV."]}, "run_times": {"this_property": ["Our DFT code, r²SCAN single point with density of states (8 atoms, 405 k-points, 2,890-point k-mesh for the density of states): 38 s on 16 vCPUs (Intel Xeon)."]}}